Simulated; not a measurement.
{"formula": "Sr5Mo2N7", "space_group": "P-1", "property": "point defect", "of": {"defect": "Sr vacancy", "site": ["Sr", "2i", 0.0959, 0.2087, 0.4241]}, "method": {"name": "HSE06 supercell at one k-point, with the atoms held where r²SCAN left them after a search in PBEsol, and corrected for its size", "program": "VASP 6.6.1, with our DFT code for the band gap and the permittivities, and pydefect 0.10.1 for the correction"}, "notes": ["The remaining notes are on the crystal's structure and ground state.", "The gap in r²SCAN is typically 20 to 30% too narrow, by our tests."], "caution": "Some of these results are doubtful; see the notes after them.", "values": {"stable_charges": null, "transition_levels": null}, "structure": {"cell": {"a": 6.453, "b": 9.26, "c": 9.316, "alpha": 64.71, "beta": 83.38, "gamma": 89.38}, "sites": [["Sr", "2i", 0.0959, 0.2087, 0.4241], ["Sr", "2i", 0.2057, 0.4158, 0.6483], ["Sr", "2i", 0.237, 0.0115, 0.0595], ["Sr", "2i", 0.3473, 0.5904, 0.1746], ["Sr", "2i", 0.3972, 0.845, 0.7383], ["Mo", "2i", 0.0783, 0.3563, 0.0252], ["Mo", "2i", 0.3802, 0.785, 0.4134], ["N", "2i", 0.0318, 0.5518, 0.8234], ["N", "2i", 0.0892, 0.8082, 0.9645], ["N", "2i", 0.15, 0.6729, 0.3989], ["N", "2i", 0.2694, 0.9491, 0.4584], ["N", "2i", 0.3476, 0.2991, 0.0514], ["N", "2i", 0.451, 0.1359, 0.783], ["N", "2i", 0.4672, 0.3465, 0.4223]], "relaxed_in": "r²SCAN", "starting_structure": "a measured one from the Crystallography Open Database"}, "ground_state": {"method": "r²SCAN", "program": "our DFT code", "energy_above_hull_meV_per_atom": 0, "magnetic_order": "none"}, "notes_on_the_results": {"notes": ["Charges from +2 to −2 were calculated, in a supercell of 56 atoms whose images lie 9.9 Å apart. There, at one mean-value k-point, away from Γ, VASP relaxed 16 defect structures with PBEsol, and then, with r²SCAN, the best at each charge that the defect held. A relaxation stops, often at its first step in the second functional, once it is predicted to gain under 4 meV more in the first or 8 meV in the second, and that gain is counted. One that runs out of steps may have up to 50 meV left. The size correction (after Kumagai and Oba) uses a static permittivity of 12.0 to 18.0 by axis. Of three sites it is on the one that is lowest at a charge of 0, by 0.45 and 0.83 eV in PBEsol. Its other charges were started only there, and on another site its levels may differ. Of the five sites that Sr has, only three were calculated.", "VASP then ran HSE06 on three of the defect's structures and on the perfect cell, with the atoms held. Those are the states that were stable in r²SCAN or might become so, and the hybrid hasn't tested any other charge. The valence-band top is the perfect cell's highest level, moved by r²SCAN's step from its k-point to the true top, and the gap of 2.1 eV is HSE06's by our DFT code.", "Its levels in HSE06 aren't settled, since not every run finished soundly.", "Counting from the valence-band top, the study from r²SCAN's energies, in the same gap, has (0/−1) not settled; (−1/−2) at 1.00 eV.", "These further numbers aren't settled. By HSE06's own states, at −1 and −2, (−1/−2) lies 0.98 eV above the valence-band top."], "on_the_method": {"known_error": "This sort of defect wasn't checked systematically, but donors' levels deeper than 0.1 eV were 0.3 eV from measured ones on average, and anion vacancies' 0.5 eV."}}, "run_times": {"this_property": ["Our DFT code, r²SCAN single point (28 atoms, 24 k-points): 8 s on 16 vCPUs (AMD EPYC).", "Our DFT code, HSE06 single point with band energies (28 atoms, 36 k-points, bands at 2 k-points): 4.9 min on 32 vCPUs (AMD EPYC).", "Our DFT code, r²SCAN single point with band energies (28 atoms, 48 k-points, bands at 4 k-points): 15 s on 16 vCPUs (AMD EPYC).", "Our DFT code, r²SCAN DFPT Γ-point phonons, permittivity and Born charges with their ground state (28 atoms, 48 k-points, further k-points of its own for the field's response): 3.7 min on 16 vCPUs (AMD EPYC).", "pydefect, finite-size charge corrections, 16 runs: 2 to 3 s each on 4 vCPUs (AMD EPYC), summing to 37 s.", "Its runs, timed or not, include those on the perfect crystal, and the semilocal search for the defect's structures."]}}